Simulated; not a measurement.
{"formula": "NaLiGeF6", "space_group": "P312", "property": "spin–orbit splittings at the band edges", "method": {"name": "r²SCAN with spin–orbit coupling", "program": "dft", "known_error": "In our tests on 11 semiconductors with no atom heavier than tellurium, r²SCAN's split-off energies were typically 5% under the measured ones (in Carrier and Wei, arXiv:cond-mat/0403409), while its gaps are usually too narrow, and its spin splittings have had only one test against measurement (Sakano et al., arXiv:1205.3005)."}, "notes": ["The bands, and so the gap, were made self-consistent with spin–orbit coupling, with no atom moved.", "Coordinates of k are in the reciprocal axes of the conventional cell.", "The remaining notes are on the crystal's structure and ground state.", "The gap of a halide in r²SCAN is typically 25 to 35% too narrow, by our tests."], "structure": {"cell": {"a": 5.03, "c": 4.853}, "sites": [["Na", "1a", 0, 0, 0], ["Li", "1d", "1/3", "2/3", 0.5], ["Ge", "1f", "2/3", "1/3", 0.5], ["F", "6l", 0.3788, 0.0302, 0.2898]], "relaxed_in": "r²SCAN", "starting_structure": "a calculated one from the Alexandria database"}, "values": {"r²SCAN_gap_without_the_coupling_eV": 7.37, "r²SCAN_gap_with_the_coupling_eV": 7.37, "valence_top_at": "near k = (0.5, −0.02, 0.06)", "conduction_bottom_at": "Γ", "valence_spin_splitting_meV": 3, "valence_spin_splitting_coefficient_α_eV_Å": "under 0.05", "conduction_spin_splitting_meV": 0, "conduction_spin_splitting_coefficient_α_eV_Å": "under 0.05"}, "ground_state": {"method": "r²SCAN", "program": "dft", "energy_above_hull_meV_per_atom": 0, "magnetic_order": "none"}, "notes_on_the_results": {"notes": ["Without the coupling, neither edge is a threefold level that lies clear of the other bands, so no split-off energy is given.", "Spins at the valence edge: the band's two branches lie 2.8 meV apart. The edge lies 0.086 Å⁻¹ from M, where time reversal makes them meet, and under 1 meV higher than the band there. Near M they have no splitting that is linear in k, or one with a coefficient under 0.05 eV Å. The fit gives about 0.038, which is too small to be resolved here.", "Spins at the conduction edge: the band's two branches lie within 1 meV of each other. Near Γ they have no splitting that is linear in k, or one with a coefficient under 0.05 eV Å."]}, "run_times": {"this_property": ["r²SCAN+SOC single point with band energies (9 atoms, 96 k-points, with a search for the band edges over many further k-points): 13 s on 16 vCPUs (Intel Xeon)."]}}